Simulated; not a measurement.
{"formula": "PdIrO4", "space_group": "I4_1md", "property": "magnetic moments under pressure", "method": {"name": "r²SCAN, from cells of slightly less and more volume with the shape and atoms relaxed, at 0 K", "program": "dft", "known_error": "In our tests of r²SCAN on three strongly magnetic metals, the net moment's fall with pressure was within 12% of the measured one in two of them, but three times too small in YFe₂, and in 29 crystals whose d ln m/d ln V was 1 or more, another meta-GGA found no magnetic order in half, and typically differed by a factor of two in the rest."}, "notes": ["The values leave out spin–orbit coupling.", "The remaining notes are on the crystal's structure and ground state.", "Without a U, r²SCAN can turn an insulating oxide or halide with moments into a metal.", "r²SCAN can give a metal moments that are too large, or that the real one lacks, and can choose the wrong order."], "caution": "Some of these results are doubtful; see the notes after them.", "values": {"log_moment_slope_with_log_volume": 3.02, "hydrostatic_bulk_modulus_GPa": 236}, "structure": {"cell": {"a": 6.399, "c": 6.299}, "sites": [["Pd", "4a", 0, 0, 0], ["Ir", "4a", 0, 0, 0.4983], ["O", "8b", 0, 0.1898, 0.2525], ["O", "8b", 0, 0.1982, 0.7433]], "relaxed_in": "r²SCAN", "starting_structure": "a calculated one from the Alexandria database"}, "ground_state": {"method": "r²SCAN", "program": "dft", "energy_above_hull_meV_per_atom": 16, "magnetic_order": "antiferromagnetic"}, "notes_on_the_results": {"notes": ["With 2% less and more volume (steps of 0.02 in ln V), and the shape and atoms relaxed, in the same magnetic order, the pressure changes by +4.97 and −4.45 GPa, which is a bulk modulus of 236 GPa. Each 1% of volume changes a by 0.40% and c by 0.21%.", "The integral of the spin density's size, which is 0.11 μB per atom, changes by −5.51% when squeezed and by +6.56% when stretched, so d ln m/d ln V is 3.02.", "A small strain leads to a lower energy, so the structure may be unstable, and these results are for it with its symmetry kept.", "The remaining notes are on the crystal's structure and ground state.", "The crystal lies 16 meV per atom above another structure of this formula, one from our own calculations in space group P2/m."]}, "run_times": {"this_property": ["r²SCAN relaxation in a fixed cell, 5 runs (12 atoms, 9×9×9 k-mesh, spin-polarised): from 41 s to 80 s (both of those: 4 steps) on 16 vCPUs, summing to 4.8 min."]}}